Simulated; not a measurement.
{"material": "amorphous SiO₂/largely crystalline HfO₂ with an oxide layer of 50% B and 50% Ca", "family": "dipole layers between amorphous silica and largely crystalline hafnia", "design": {"dopant": "Ca", "codopant": "B", "share": 50}, "added_cations_1e14_per_cm2": {"B": 3.63, "Ca": 3.63}, "method": "Learned potentials made this structure. NEP89 quenched the two films, and PET-MAD relaxed them, and then, with every mass set to 25 u, melted the middle of the stack at 5000 K, held it at 3200 K for 4.5 ps, cooled it to 1400 K in 9 ps and then to 100 K, and relaxed it. r²SCAN at 500 eV (PAW, Γ point, dipole correction) then relaxed it for up to 12 steps, towards 0.12 eV/Å. Atoms tagged 0 stayed where the potentials put them, and those tagged 2 moved as one body. The undoped stacks' and crystalline oxides' values were calculated beforehand in the DFT code, with the same PAW files. A threshold shift is the vacuum step of a blank, which is the same stack with a layer of HfO₂, less this stack's.", "check_against_measurements": "This method missed its check: for six elements, differences between mean shifts were 0.32 V off, where 0.25 was allowed and predicting no change gives 0.44. That supports a large change's direction, and not its size. The other quantities are unchecked. No measured shift was compared for B. No measured shift was compared for Ca.", "limits": "There is no silicon channel, gate metal or fixed charge, and the layer was put at the interface by hand. The potentials have no explicit long-range electrostatics. PET-MAD's energies favour large dipoles more than r²SCAN's do, so it probably exaggerates differences between layers. The slab's free faces can set its gap. The melt's height is fixed by an assumed volume for each oxide, which the added thickness mostly repeats.", "note": "This is one small glass. Its step scatters from glass to glass by 0.6 to 1.2 V, depending on the layer, so only the mean of many is a prediction. A state's shares are as the DFT code divides it among the atoms, and another division would give other shares.", "zero_of_the_shifts": "The blank only adds HfO₂ to HfO₂, which should shift nothing, yet its vacuum step lies 0.26 ± 0.05 V from that of the stack with no layer, for an unknown cause. So the zero of these shifts is unsure by about that much, and those from the blank were mostly more negative than the measured ones.", "threshold_shift_of_all_cells_V": {"mean": -0.657, "standard_error": 0.076, "cells": 128, "mean_from_the_stack_with_no_layer": -0.392}, "r2SCAN": {"vacuum_step_hafnia_less_silica_eV": -0.763, "slab_gap_eV": 4.302, "highest_filled_state_shares": {"Si": 0.0, "O": 0.93, "Hf": 0.04, "B": 0.0, "Ca": 0.02}, "lowest_empty_state_shares": {"Si": 0.0, "O": 0.4, "Hf": 0.59, "B": 0.0, "Ca": 0.0}, "threshold_shift_V": -1.169, "largest_force_left_eV_per_angstrom": 0.071, "dopants": {"B": {"effective_coordination_number": 2.84, "oxygen_bond_angstrom": 1.367, "share_of_its_oxygens_on_Si": 0.11, "share_of_its_oxygens_on_Hf": 0.44}, "Ca": {"effective_coordination_number": 4.5, "oxygen_bond_angstrom": 2.367, "share_of_its_oxygens_on_Si": 0.44, "share_of_its_oxygens_on_Hf": 0.44}}, "Si_O_Si_bridges": 45, "oxygens_on_one_Si": 6, "O_O_bonds": 0}, "structure_from_the_learned_potentials": {"cell_angstrom": [10.5, 10.5, 29.0], "elements": "Si O O O O Si Si O O O Si O Si O O Si Si O Si Si O O O O O O O Si O O Si O O O O O O O Si O Si Si O O Si O Si O O O O Si O O O O Si O O O Si O O Si O O Si O O Si Si Si O Hf Hf O O O O O O O O Hf O Hf O O O O O Hf O Hf O Hf O O O O O Hf Hf O O Hf Hf O O O O O Hf Hf O O O O Hf Hf O O O O Hf Hf O O O O Hf Hf O O Hf Hf O Hf Hf O O O Hf O B Ca Ca O O O O Ca O B B B O O O O O Ca", "tags": "000001011011011100101010101100101100001101100101011011011110000110100100221222121111112221212121122121112212111222111122122112111222222112212211111111111111111111", "positions_angstrom": [[2.89, 8.423, 6.017], [7.888, 6.806, 6.365], [8.286, 2.009, 7.344], [9.665, 8.575, 5.869], [4.387, 8.602, 5.442], [10.063, 2.298, 15.327], [6.776, 9.222, 8.899], [4.142, 3.474, 10.009], [0.202, 5.128, 12.94], [8.072, 8.752, 8.035], [9.242, 0.641, 12.711], [9.039, 7.022, 13.213], [1.938, 3.24, 7.084], [7.274, 0.032, 9.775], [7.635, 8.307, 15.041], [9.349, 5.053, 10.011], [1.843, 8.073, 8.558], [3.144, 2.26, 6.605], [8.113, 8.311, 13.472], [1.388, 6.0, 6.559], [6.08, 2.135, 10.773], [4.971, 0.527, 5.852], [1.109, 2.184, 15.841], [1.742, 9.541, 5.66], [8.365, 5.052, 11.375], [8.966, 5.626, 8.554], [10.253, 6.267, 10.698], [9.537, 5.934, 12.159], [0.643, 9.047, 8.017], [0.4, 2.81, 6.78], [0.112, 2.032, 10.257], [2.182, 4.626, 6.321], [4.264, 7.864, 11.699], [3.368, 0.954, 17.789], [7.006, 9.18, 5.607], [5.868, 2.868, 6.296], [1.496, 6.551, 8.09], [10.315, 5.756, 6.261], [2.634, 8.178, 11.746], [6.256, 8.176, 10.015], [8.16, 8.385, 6.44], [6.692, 0.713, 11.151], [7.717, 1.091, 12.361], [10.125, 0.452, 6.389], [8.85, 5.644, 6.93], [1.682, 2.235, 10.787], [0.329, 9.528, 6.479], [2.131, 8.23, 10.154], [4.987, 1.571, 8.356], [9.953, 3.526, 10.04], [2.347, 9.388, 12.732], [9.874, 1.693, 7.361], [10.048, 0.995, 11.356], [5.543, 10.184, 11.643], [2.157, 7.042, 5.582], [6.771, 8.145, 12.603], [5.671, 8.563, 11.489], [2.18, 4.753, 11.062], [9.061, 9.578, 13.124], [5.635, 9.435, 7.772], [4.702, 1.822, 6.763], [6.578, 3.609, 8.658], [3.113, 8.473, 7.634], [1.825, 5.254, 12.566], [10.07, 1.427, 13.866], [1.97, 3.516, 8.669], [2.543, 3.503, 10.152], [10.328, 1.296, 8.846], [8.047, 4.34, 6.466], [5.442, 2.719, 9.432], [7.188, 3.207, 7.188], [5.518, 9.542, 6.158], [3.452, 2.061, 21.731], [10.452, 0.591, 23.124], [1.695, 7.429, 17.937], [6.948, 2.06, 21.735], [5.197, 4.548, 23.5], [5.203, 6.989, 23.551], [5.148, 8.673, 19.867], [5.204, 9.798, 23.497], [8.493, 0.64, 19.432], [5.816, 7.079, 16.092], [10.383, 8.646, 17.958], [3.412, 10.108, 19.396], [4.918, 2.599, 15.974], [10.482, 4.835, 19.411], [10.449, 4.589, 21.543], [10.446, 7.312, 21.738], [10.457, 9.84, 21.539], [1.747, 0.751, 19.72], [1.705, 9.795, 23.494], [5.076, 7.442, 18.196], [3.449, 4.589, 21.545], [3.424, 4.867, 19.407], [10.45, 2.063, 21.737], [6.977, 4.66, 19.383], [1.709, 8.722, 19.812], [3.45, 7.31, 21.741], [8.698, 4.548, 23.499], [8.667, 5.942, 19.678], [6.954, 7.308, 21.732], [1.685, 2.14, 18.16], [8.78, 7.39, 18.317], [10.379, 6.133, 17.701], [1.704, 1.736, 23.547], [3.453, 0.59, 23.122], [5.019, 2.211, 18.063], [8.696, 6.993, 23.558], [8.728, 8.669, 19.925], [6.419, 0.505, 17.341], [8.697, 3.422, 19.876], [3.456, 9.835, 21.54], [6.95, 5.842, 23.127], [8.698, 3.178, 22.026], [5.216, 3.445, 19.816], [3.476, 8.735, 17.864], [3.483, 6.218, 17.853], [5.332, 5.948, 19.53], [6.949, 0.593, 23.126], [8.7, 8.428, 22.023], [5.224, 0.727, 19.554], [1.698, 4.545, 23.499], [8.704, 9.801, 23.491], [1.666, 5.973, 19.54], [8.858, 2.148, 18.171], [1.7, 8.426, 22.023], [0.028, 0.922, 18.007], [7.198, 5.904, 17.562], [3.363, 3.474, 17.98], [5.198, 1.741, 23.553], [5.199, 3.18, 22.025], [5.203, 8.426, 22.024], [1.694, 6.987, 23.553], [6.951, 9.838, 21.542], [10.445, 5.841, 23.129], [6.85, 9.983, 19.394], [1.664, 3.443, 19.871], [1.701, 3.178, 22.023], [3.447, 5.84, 23.13], [6.968, 5.196, 15.219], [8.698, 1.741, 23.553], [6.951, 4.586, 21.544], [0.001, 10.021, 19.438], [6.983, 3.163, 17.898], [6.152, 0.098, 16.082], [7.218, 3.089, 15.308], [2.886, 9.12, 14.926], [3.734, 0.908, 14.64], [1.718, 7.43, 15.968], [2.092, 6.842, 12.533], [6.13, 0.919, 14.979], [2.127, 2.106, 13.747], [9.568, 3.786, 15.039], [6.395, 8.244, 15.631], [6.727, 5.929, 16.237], [4.795, 1.516, 15.161], [2.416, 4.353, 13.735], [8.82, 1.667, 16.183], [7.003, 8.454, 18.035], [10.45, 3.452, 17.945], [5.6, 9.325, 15.83], [0.658, 5.332, 15.464]]}, "structure_after_r2SCAN": {"cell_angstrom": [10.5, 10.5, 29.0], "elements": "Si O O O O Si Si O O O Si O Si O O Si Si O Si Si O O O O O O O Si O O Si O O O O O O O Si O Si Si O O Si O Si O O O O Si O O O O Si O O O Si O O Si O O Si O O Si Si Si O Hf Hf O O O O O O O O Hf O Hf O O O O O Hf O Hf O Hf O O O O O Hf Hf O O Hf Hf O O O O O Hf Hf O O O O Hf Hf O O O O Hf Hf O O O O Hf Hf O O Hf Hf O Hf Hf O O O Hf O B Ca Ca O O O O Ca O B B B O O O O O Ca", "tags": "000001011011011100101010101100101100001101100101011011011110000110100100221222121111112221212121122121112212111222111122122112111222222112212211111111111111111111", "positions_angstrom": [[2.89, 8.423, 6.017], [7.888, 6.806, 6.365], [8.286, 2.009, 7.344], [9.665, 8.575, 5.869], [4.387, 8.602, 5.442], [9.866, 2.245, 15.1], [6.776, 9.222, 8.899], [4.138, 3.483, 10.001], [0.228, 5.12, 12.89], [8.072, 8.752, 8.035], [9.215, 0.529, 12.614], [8.994, 6.944, 13.221], [1.938, 3.24, 7.084], [7.264, 0.043, 9.752], [7.537, 8.186, 15.013], [9.353, 5.05, 10.003], [1.843, 8.073, 8.558], [3.144, 2.26, 6.605], [8.04, 8.213, 13.45], [1.388, 6.0, 6.559], [6.051, 2.128, 10.774], [4.971, 0.527, 5.852], [0.906, 2.237, 15.655], [1.742, 9.541, 5.66], [8.363, 5.015, 11.352], [8.966, 5.626, 8.554], [10.228, 6.276, 10.695], [9.524, 5.894, 12.151], [0.643, 9.047, 8.017], [0.4, 2.81, 6.78], [0.105, 2.029, 10.251], [2.182, 4.626, 6.321], [4.208, 7.915, 11.663], [3.067, 0.827, 17.456], [7.006, 9.18, 5.607], [5.868, 2.868, 6.296], [1.496, 6.551, 8.09], [10.315, 5.756, 6.261], [2.578, 8.166, 11.723], [6.242, 8.176, 10.004], [8.16, 8.385, 6.44], [6.676, 0.706, 11.128], [7.723, 1.088, 12.309], [10.125, 0.452, 6.389], [8.85, 5.644, 6.93], [1.666, 2.266, 10.805], [0.329, 9.528, 6.479], [2.095, 8.201, 10.139], [4.987, 1.571, 8.356], [9.957, 3.523, 10.023], [2.174, 9.38, 12.647], [9.874, 1.693, 7.361], [10.042, 0.928, 11.284], [5.551, 10.17, 11.638], [2.157, 7.042, 5.582], [6.704, 8.047, 12.578], [5.639, 8.55, 11.474], [2.169, 4.818, 10.982], [8.962, 9.48, 13.024], [5.635, 9.435, 7.772], [4.702, 1.822, 6.763], [6.578, 3.609, 8.658], [3.113, 8.473, 7.634], [1.852, 5.232, 12.525], [10.08, 1.262, 13.754], [1.97, 3.516, 8.669], [2.54, 3.526, 10.148], [10.328, 1.296, 8.846], [8.047, 4.34, 6.466], [5.437, 2.725, 9.43], [7.188, 3.207, 7.188], [5.518, 9.542, 6.158], [3.128, 1.9, 21.376], [10.127, 0.43, 22.769], [1.365, 7.284, 17.639], [6.623, 1.9, 21.381], [4.872, 4.387, 23.146], [4.878, 6.829, 23.197], [4.822, 8.519, 19.505], [4.879, 9.637, 23.142], [8.195, 0.481, 19.125], [5.54, 6.981, 15.757], [10.059, 8.518, 17.603], [3.105, 9.963, 19.041], [4.676, 2.497, 15.664], [10.157, 4.695, 19.082], [10.124, 4.428, 21.189], [10.122, 7.151, 21.384], [10.132, 9.679, 21.185], [1.434, 0.588, 19.378], [1.38, 9.634, 23.14], [4.753, 7.29, 17.851], [3.124, 4.429, 21.191], [3.113, 4.722, 19.074], [10.125, 1.903, 21.383], [6.669, 4.523, 19.035], [1.407, 8.569, 19.448], [3.125, 7.149, 21.386], [8.373, 4.388, 23.145], [8.346, 5.799, 19.318], [6.63, 7.147, 21.378], [1.38, 2.01, 17.842], [8.468, 7.245, 17.947], [10.09, 5.994, 17.386], [1.379, 1.576, 23.193], [3.128, 0.43, 22.768], [4.714, 2.089, 17.735], [8.371, 6.832, 23.204], [8.405, 8.504, 19.56], [6.234, 0.395, 17.027], [8.374, 3.271, 19.541], [3.131, 9.674, 21.186], [6.626, 5.681, 22.773], [8.374, 3.018, 21.671], [4.896, 3.298, 19.47], [3.181, 8.618, 17.46], [3.158, 6.085, 17.535], [5.03, 5.798, 19.173], [6.624, 0.432, 22.772], [8.375, 8.267, 21.669], [4.923, 0.575, 19.194], [1.373, 4.384, 23.145], [8.379, 9.64, 23.137], [1.351, 5.819, 19.22], [8.524, 1.996, 17.863], [1.375, 8.265, 21.669], [-0.286, 0.793, 17.673], [6.908, 5.75, 17.193], [3.054, 3.349, 17.639], [4.873, 1.581, 23.199], [4.874, 3.02, 21.671], [4.878, 8.266, 21.67], [1.369, 6.826, 23.199], [6.626, 9.677, 21.188], [10.12, 5.68, 22.774], [6.546, 9.831, 19.051], [1.346, 3.298, 19.527], [1.376, 3.018, 21.669], [3.122, 5.679, 22.776], [6.672, 5.112, 14.835], [8.373, 1.58, 23.198], [6.626, 4.425, 21.19], [-0.321, 9.88, 19.088], [6.68, 3.04, 17.561], [5.977, 0.005, 15.761], [6.992, 3.013, 14.951], [2.724, 8.947, 14.827], [3.537, 0.733, 14.426], [1.432, 7.26, 15.687], [2.144, 6.814, 12.547], [5.943, 0.848, 14.673], [1.976, 1.974, 13.558], [9.352, 3.688, 14.674], [6.219, 8.148, 15.457], [6.429, 5.811, 15.876], [4.588, 1.397, 14.879], [2.41, 4.219, 13.604], [8.576, 1.602, 15.858], [6.679, 8.311, 17.671], [10.099, 3.321, 17.621], [5.428, 9.244, 15.483], [0.533, 5.092, 15.31]]}, "run_times": ["melt and quench of 2 cells with the learned potential PET-MAD, 64 runs (162 atoms): 2,116 to 6,489 s each on 4 vCPUs (AMD EPYC, Intel Xeon).", "r²SCAN relaxation, 128 runs (162 atoms): 113 to 1,052 s each on 16 vCPUs (AMD EPYC, Intel Xeon).", "HSE06 single point, 4 runs (162 atoms): 430 to 796 s each on 16 vCPUs (AMD EPYC, Intel Xeon)."]}